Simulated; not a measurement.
{"formula": "Bi4Se3S3", "space_group": "Pmc2_1", "property": "point defect", "of": {"defect": "N on Se's site", "site": ["Se", "2a", 0, 0.0469, 0.7099]}, "method": {"name": "HSE06 supercell at one k-point, with the atoms held where r²SCAN+rVV10 left them after a search in PBEsol, and corrected for its size", "program": "VASP 6.6.1, with our DFT code for the band gap and the permittivities, and pydefect 0.10.1 for the correction", "known_error": "Only two deep acceptors' levels were checked, which were 0.06 and 0.13 eV deeper than measured."}, "notes": ["Charges from +3 to −1 were calculated, in a supercell of 60 atoms whose images lie 11.3 Å apart. There, at one mean-value k-point, away from Γ, VASP relaxed 18 defect structures with PBEsol, and then, with r²SCAN+rVV10, the best at each charge that the defect held. A relaxation stops, often at its first step in the second functional, once it is predicted to gain under 4 meV more in the first or 8 meV in the second, and that gain is counted. One that runs out of steps may have up to 50 meV left. The size correction (after Kumagai and Oba) uses a static permittivity of 20 to 107 by axis. Of three sites it is on the one that is lowest at a charge of −1, by 0.26 and 0.31 eV in PBEsol. Its other charges were started only there, and on another site its levels may differ.", "Only the nearest neighbours are listed, so longer bonds may be left out.", "The remaining notes are on the crystal's structure and ground state.", "Without spin–orbit coupling, the gap in r²SCAN+rVV10 of a compound of Pb, Bi or Po can be far wider than the real one, as it is in PbTe and Bi₂Te₃.", "With spin–orbit coupling a gap in r²SCAN+rVV10 is usually too narrow, so it needn't be nearer the real one than the gap without."], "caution": "Some of these results are doubtful; see the notes after them.", "values": {"host_band_gap_eV": 1.68, "stable_charges": null, "transition_levels": [{"charges": "+3/-1", "above_valence_band_eV": null, "below_conduction_band_eV": null}]}, "structure": {"cell": {"a": 4.062, "b": 11.312, "c": 11.572}, "sites": [["Bi", "2a", 0, 0.0877, 0], ["Bi", "2a", 0, 0.2911, 0.3265], ["Bi", "2b", 0.5, 0.2114, 0.6505], ["Bi", "2b", 0.5, 0.4215, 0.9702], ["Se", "2a", 0, 0.0469, 0.7099], ["Se", "2a", 0, 0.3846, 0.5433], ["Se", "2b", 0.5, 0.1177, 0.4337], ["S", "2a", 0, 0.3075, 0.8651], ["S", "2b", 0.5, 0.1991, 0.1063], ["S", "2b", 0.5, 0.4456, 0.2738]], "relaxed_in": "r²SCAN+rVV10", "starting_structure": "a calculated one from the Materials Project"}, "ground_state": {"method": "r²SCAN+rVV10", "program": "our DFT code", "energy_above_hull_meV_per_atom": 11, "magnetic_order": "none"}, "notes_on_the_results": {"notes": ["VASP then ran HSE06 on four of the defect's structures and on the perfect cell, with the atoms held. Those are the states that were stable in r²SCAN or might become so, and the hybrid hasn't tested any other charge. The valence-band top is the perfect cell's highest level, moved by r²SCAN's step from its k-point to the true top, and the gap of 1.7 eV is HSE06's by our DFT code. These values leave out spin–orbit coupling, which narrows the ground state's gap by 0.51 eV.", "As the Fermi level rises through the gap, the defect's charge seems to go from +3 to −1. (+3/−1) isn't settled: at a charge of +2, its electron might trap itself in so polar a crystal, and no distortion that would trap it was calculated. Whatever that state's energy, the charges +3 and +1 cross 0.92 eV above the valence-band top and 0.76 eV below the conduction-band bottom. The charge of −1 may not be stable at all, since the state at a charge of +2 may lie lower.", "Counting from the valence-band top, the study from r²SCAN+rVV10's energies, in the same gap, has (+3/−1) unsettled at 0.40 eV.", "At a charge of −1, it has 3 Bi at 2.23 Å and 1 S at 3.40 Å, where Se had 4 Bi at 2.84 to 3.39 Å and 1 S at 3.45 Å (of which 1 Bi is now 3.88 Å away), and lies 0.6 Å off the site. At a charge of +3, it has 4 Bi at 2.29 to 2.47 Å and 1 S at 3.13 Å, where Se had 4 Bi at 2.84 to 3.39 Å and 1 S at 3.45 Å, and lies 0.5 Å off the site, and one Se atom has moved 1.4 Å off its site, and one S and one Se have formed a bond of 2.20 Å.", "These further numbers aren't settled. By HSE06's own states, at +3, +1, 0 and −1, (+3/−1) lies 0.45 eV above the valence-band top."]}, "run_times": {"this_property": ["Our DFT code, r²SCAN single point, 2 runs (20 atoms): 25 s (20 k-points) and 49 s (84 k-points) on 4 vCPUs (AMD EPYC).", "Our DFT code, r²SCAN single point with band energies, 2 runs (20 atoms, 20 k-points): 19 s (bands at 18 k-points) and 28 s (bands at 59 k-points) on 16 vCPUs (AMD EPYC).", "Our DFT code, r²SCAN single point with band energies, 2 runs (20 atoms): 31 s (20 k-points, bands at 7 k-points) and 41 s (63 k-points, bands at 4 k-points) on 4 vCPUs (AMD EPYC).", "Our DFT code, HSE06 single point with band energies (20 atoms, 32 k-points, bands at 3 k-points): 3.5 min on 32 vCPUs (AMD EPYC).", "Our DFT code, r²SCAN DFPT Γ-point phonons, permittivity and Born charges with their ground state (20 atoms, 40 k-points, further k-points of its own for the field's response): 5.7 min on 16 vCPUs (AMD EPYC).", "pydefect, finite-size charge corrections, 25 runs: 2 to 5 s each on 4 vCPUs, summing to 66 s.", "Its runs, timed or not, include those on the perfect crystal, and the semilocal search for the defect's structures."]}}